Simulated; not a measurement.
{"formula": "Mo3Ge", "space_group": "Pm-3n", "property": "electron–phonon coupling and superconductivity", "method": {"name": "Harmonic phonons and their coupling to the electrons by linear response in r²SCAN, without spin–orbit coupling, and then the isotropic Eliashberg equations, with an assumed μ* of 0.13, the conventional value (arXiv:cond-mat/9604124), which we take at the phonons' root mean square energy", "program": "dft", "known_error": "In our tests on 39 superconductors it gave 0.3 to 5.5 times the measured transition temperature, and typically 1.3 times, on 20 its λ was typically 1.5 times the value inferred from experiment, and a few metals that hardly superconduct, or don't, got transitions of up to 12 K."}, "notes": ["The mesh of phonons stands for a supercell 15 Å wide. The electrons' smearing of 0.4 eV, with which the phonons were calculated, can hide a weak charge-density wave.", "Our own script gets the gap at 0 K, which is Δ and not 2Δ, from the isotropic transition by Mitrović's fit, the coherence length from that gap, and the penetration depth from λ and the plasma energy, as means over directions for a crystal without defects."], "caution": "Some of these results are doubtful; see the notes after them.", "values": {"electron_phonon_coupling_lambda": 0.47, "lambda_by_the_element_that_moves": {"Mo": 0.37, "Ge": 0.1}, "three_lowest_branches_share_of_lambda_percent": 10, "most_strongly_coupled_share_of_the_zone_that_gives_half_of_lambda_percent": 45, "superconducting_temperature_K": 1.2, "superconducting_temperature_at_other_mu_star_K": {"0.10": 2.3, "0.16": 0.57}, "superconducting_temperature_anisotropic_K": 1.3, "superconducting_temperature_by_mcmillans_formula_K": 1.4, "superconducting_temperature_by_allen_and_dynes_formula_K": 1.4, "superconducting_gap_meV": 0.19, "gap_spread_percent": 37, "london_penetration_depth_nm": 41, "coherence_length_nm": 480, "sommerfeld_coefficient_with_phonon_enhancement_mJ_per_K2_per_mol_of_formula_units": 6.6, "states_of_both_spins_at_fermi_level_per_eV_per_atom": 0.48, "plasma_energy_eV": 5.8, "root_mean_square_fermi_speed_1e6_m_per_s": 0.64, "coupling_weighted_logarithmic_mean_phonon_energy_meV": 23, "coupling_weighted_root_mean_square_phonon_energy_meV": 24, "lambda_times_mean_square_phonon_energy_meV2": 270, "phonon_energy_below_which_half_of_lambda_lies_meV": 23, "highest_phonon_energy_meV": 38}, "measured": ["The measured superconducting critical temperature is 1.43 K (quoted by Alekseevskiĭ, Soviet Physics Uspekhi, 1968).", "Measured: electron–phonon coupling constant 0.46 (A15, by McMillan's formula, disordered sample, residual resistivity about 45 uohm cm, mu*=0.1).", "Measured: superconducting temperature 1.43 K (A15).", "Measured: superconducting temperature 1.45 K (A15).", "Measured: superconducting temperature 1.4 K (A15)."], "structure": {"cell": {"a": 4.934}, "sites": [["Mo", "6c", 0.25, 0, 0.5], ["Ge", "2a", 0, 0, 0]], "relaxed_in": "r²SCAN", "starting_structure": "a calculated one from the Materials Project"}, "ground_state": {"method": "r²SCAN", "program": "dft", "energy_above_hull_meV_per_atom": 0, "magnetic_order": "none"}, "notes_on_the_results": {"notes": ["The anisotropic transition temperature is from equations that let the gap vary over the Fermi surface, and follow the density of states away from the Fermi level. At a quarter of that temperature, the middle 90% of the states at the Fermi level have gaps of 0.16 to 0.24 meV, a spread of 37% of their mean.", "With an eighth of the points on the mesh for the Fermi surface, λ comes out 2% lower, and the transition 0.1 K lower. The full mesh's density of states is within 3% of the converged one. The phonons' own mesh wasn't refined. The phonons were calculated directly at none of the wavevectors that would double the primitive cell, so an instability there could be missed."]}, "run_times": {"this_property": ["r²SCAN single point, 2 runs (8 atoms): 4 s (5×5×5 k-mesh) and 7 s (686 k-points) on 4 vCPUs (AMD EPYC).", "r²SCAN relaxation (8 atoms, 500 k-points, 4 steps): 9 s on 4 vCPUs (AMD EPYC).", "r²SCAN DFPT electron–phonon coupling with its ground state, Boltzmann resistivity and Eliashberg equations (8 atoms, 6×6×6 k-mesh, 3×3×3 q-mesh, 18×18×18 fine k- and q-mesh): 24 min on 60 vCPUs (Intel Xeon).", "Together these used 24 vCPU-hours."]}}